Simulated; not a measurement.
{"material": "amorphous SiO₂/largely crystalline HfO₂ with an oxide layer of Sm, at 10.9×10¹⁴ cations/cm²", "family": "thinner and thicker dipole layers between amorphous silica and largely crystalline hafnia", "design": {"dopant": "Sm", "codopant": null, "share": 50, "cations": 12}, "added_cations_1e14_per_cm2": {"Sm": 10.88}, "method": "Learned potentials made this structure. NEP89 quenched the two films, and PET-MAD relaxed them, and then, with every mass set to 25 u, melted the middle of the stack at 5000 K, held it at 3200 K for 4.5 ps, cooled it to 1400 K in 9 ps and then to 100 K, and relaxed it. r²SCAN in our DFT code at 500 eV (PAW, Γ point, dipole correction) then relaxed it for up to 12 steps, towards 0.12 eV/Å. Atoms tagged 0 stayed where the potentials put them, and those tagged 2 moved as one body. The undoped stacks' and crystalline oxides' values were calculated beforehand in our DFT code, with the same PAW files. A threshold shift is the vacuum step of a blank, which is the same stack with a layer of HfO₂, less this stack's. The learned potential is poor for open 4f shells, so it melted Y in place of Sm, and only the DFT relaxation tells the two apart. There Sm is trivalent, with its 4f electrons held in the core, so their levels are left out of the gap. The blank's layer has as many cations as this one. What HSE06 adds to the blank is taken from a blank with eight. No cell was tested for whether bonds still join the silica to the hafnia.", "check_against_measurements": "At this dose the method failed its check. With La, Al and Y, mean shifts from the blank were 0.37 V off, where predicting no shift gives 0.29, though the three came out in the measured order. From the stack with no layer, which wasn't the check's zero, they were 0.20 V off. The measured values were interpolated or scaled from other doses, and the other elements and quantities are unchecked at this one. No measured shift was compared for Sm.", "limits": "There is no silicon channel, gate metal or fixed charge, and the layer was put at the interface by hand. The potentials have no explicit long-range electrostatics. PET-MAD's energies favour large dipoles more than r²SCAN's do, so it probably exaggerates differences between layers. The slab's free faces can set its gap. The melt's height is fixed by an assumed volume for each oxide, which the added thickness mostly repeats.", "note": "This is one small glass. Its step scatters from glass to glass by 0.6 to 1.2 V, depending on the layer, so only the mean of many is a prediction. A state's shares are as our DFT code divides it among the atoms, and another division would give other shares.", "caution": "Some of these results are doubtful; see the notes after them.", "zero_of_the_shifts": "The blank only adds HfO₂ to HfO₂, which should shift nothing, yet its vacuum step lies 0.41 ± 0.05 V from that of the stack with no layer, for an unknown cause. So the zero of these shifts is unsure by about that much, and those from the blank were mostly more negative than the measured ones.", "threshold_shift_of_all_cells_V": {"mean": -0.687, "standard_error": 0.083, "cells": 125, "mean_from_the_stack_with_no_layer": -0.275}, "r2SCAN": {"vacuum_step_hafnia_less_silica_eV": 0.134, "slab_gap_eV": 4.193, "highest_filled_state_shares": {"O": 0.95, "Si": 0.0, "Hf": 0.05, "Sm": 0.0}, "lowest_empty_state_shares": {"O": 0.42, "Si": 0.01, "Hf": 0.52, "Sm": 0.05}, "threshold_shift_V": -0.695, "largest_force_left_eV_per_angstrom": 0.094, "dopants": {"Sm": {"effective_coordination_number": 5.35, "oxygen_bond_angstrom": 2.324, "share_of_its_oxygens_on_Si": 0.5, "share_of_its_oxygens_on_Hf": 0.55}}, "Si_O_Si_bridges": 38, "oxygens_on_one_Si": 20, "O_O_bonds": 0}, "structure_from_the_learned_potentials": {"cell_angstrom": [10.5, 10.5, 31.0], "elements": "O O Si Si Si O O O Si O O Si O O Si O Si O Si Si O O O O O Si O Si O O O O Si O Si Si O O Si O O O O Si O O O O O O Si O O Si O O O O O O Si O Si O Si Si O O O Si Si O O O O O O O Hf O O Hf O Hf O Hf Hf O Hf O Hf Hf O O Hf O O O Hf O O O O O O Hf O O Hf O O Hf O O Hf O Hf O Hf O Hf Hf Hf O Hf O Hf O O O Hf O O O O O O O O O Hf O O Hf O O Sm Sm O Sm O Sm Sm O O O O O Sm Sm O O O O Sm O Sm O O Sm O O Sm Sm", "tags": "111000111001100110111010000111100000001000100111101011110011111010111000221111211121221112211211222122211221112111112111122122111212121122111112111111111111111111111111111111", "positions_angstrom": [[3.21, 8.01, 12.837], [9.531, 0.87, 10.576], [0.417, 5.802, 10.965], [5.177, 0.056, 6.922], [10.236, 8.836, 7.308], [8.065, 0.122, 8.621], [9.679, 3.812, 14.471], [9.927, 4.494, 10.936], [5.656, 0.544, 12.765], [1.141, 4.42, 7.701], [4.697, 5.555, 5.741], [0.16, 2.494, 14.596], [5.513, 2.156, 12.651], [2.021, 5.082, 5.336], [1.091, 3.98, 6.135], [2.304, 9.294, 14.798], [2.968, 9.531, 13.312], [6.965, 6.523, 6.884], [9.105, 10.072, 9.755], [4.572, 4.152, 9.293], [1.057, 6.206, 9.543], [5.476, 10.496, 8.485], [8.056, 6.746, 9.312], [4.266, 1.364, 6.523], [8.49, 2.088, 6.892], [3.159, 6.142, 5.867], [2.283, 10.496, 5.551], [5.618, 0.722, 9.935], [1.161, 5.77, 12.404], [1.752, 1.956, 10.612], [5.392, 4.18, 10.681], [9.384, 10.019, 6.512], [2.674, 8.983, 6.065], [4.204, 9.258, 6.642], [2.622, 1.268, 6.535], [8.585, 3.684, 6.548], [8.774, 4.814, 7.729], [2.877, 6.382, 7.454], [2.867, 1.611, 9.477], [6.706, 0.15, 6.315], [2.934, 7.616, 5.183], [1.292, 8.655, 6.896], [8.303, 9.001, 10.678], [8.154, 0.487, 7.043], [1.854, 2.555, 5.956], [7.413, 6.785, 11.993], [3.258, 5.062, 9.532], [2.927, 2.487, 12.975], [6.589, 2.012, 9.901], [9.471, 7.399, 7.115], [3.823, 6.082, 16.821], [7.084, 4.106, 5.957], [5.179, 4.573, 13.236], [1.814, 1.614, 12.248], [6.091, 10.433, 11.336], [1.469, 2.847, 15.538], [10.009, 3.853, 5.702], [5.543, 4.683, 8.105], [1.997, 10.494, 12.415], [9.825, 7.018, 11.301], [8.312, 7.402, 10.786], [3.595, 4.743, 17.774], [6.338, 9.883, 15.268], [2.164, 1.002, 8.095], [5.889, 3.649, 12.117], [2.068, 5.464, 8.517], [4.002, 0.799, 10.306], [3.821, 2.79, 8.86], [5.394, 6.499, 17.131], [8.352, 6.4, 7.747], [6.032, 5.204, 6.631], [10.206, 9.215, 8.888], [9.292, 3.316, 24.172], [1.786, 10.177, 23.554], [7.217, 8.978, 18.89], [10.203, 6.424, 20.012], [9.89, 10.453, 19.931], [2.209, 5.088, 21.847], [3.228, 8.577, 24.002], [10.297, 1.963, 18.217], [7.635, 7.125, 20.54], [6.83, 6.931, 18.505], [9.87, 8.661, 25.817], [5.664, 3.578, 22.618], [1.816, 1.582, 25.478], [2.997, 1.541, 23.816], [6.081, 0.026, 18.051], [4.902, 5.717, 22.781], [1.333, 3.044, 17.777], [4.046, 3.359, 23.968], [8.603, 1.398, 23.968], [0.677, 0.01, 21.776], [2.726, 7.276, 17.036], [6.727, 4.733, 24.713], [5.881, 0.018, 22.834], [5.571, 2.948, 15.751], [9.683, 7.011, 23.931], [7.129, 7.724, 25.744], [5.854, 6.597, 24.792], [0.633, 9.224, 17.396], [9.797, 10.152, 23.677], [1.421, 3.533, 23.679], [1.897, 8.629, 25.632], [6.832, 2.007, 23.222], [2.549, 1.47, 17.782], [0.543, 6.903, 25.392], [1.64, 6.793, 23.693], [1.97, 1.779, 21.974], [5.975, 7.382, 21.849], [1.944, 3.403, 19.785], [1.809, 5.008, 25.701], [8.397, 9.169, 20.618], [9.903, 1.68, 22.015], [5.167, 9.278, 21.249], [8.895, 1.68, 19.93], [7.527, 0.518, 20.923], [8.636, 5.221, 23.933], [2.148, 7.112, 19.851], [0.799, 3.478, 21.633], [7.735, 1.358, 18.304], [0.949, 6.884, 21.637], [2.94, 5.154, 23.993], [0.428, 3.365, 25.373], [4.833, 3.647, 20.771], [8.299, 8.52, 24.338], [9.812, 1.4, 25.66], [3.53, 8.658, 20.22], [10.09, 5.175, 22.231], [9.633, 1.429, 15.283], [7.296, 10.314, 24.336], [9.172, 5.326, 16.203], [9.833, 5.191, 25.713], [4.276, 9.559, 18.578], [5.313, 8.369, 23.555], [7.337, 6.801, 23.343], [2.822, 8.089, 22.095], [3.858, 6.744, 25.054], [4.224, 0.001, 24.24], [0.375, 4.954, 17.317], [7.48, 8.957, 22.334], [8.633, 5.226, 20.584], [10.351, 8.614, 21.569], [4.587, 1.466, 22.159], [0.604, 10.25, 25.266], [6.734, 0.461, 14.035], [7.49, 4.494, 22.075], [9.205, 5.502, 13.069], [5.996, 6.589, 13.736], [8.577, 6.78, 17.477], [8.584, 2.744, 10.48], [7.536, 3.643, 12.307], [1.886, 6.932, 14.225], [7.528, 2.842, 14.76], [7.501, 10.068, 16.394], [6.168, 8.433, 14.675], [7.179, 5.005, 19.103], [2.257, 10.215, 20.463], [10.302, 6.453, 14.857], [6.166, 3.429, 17.805], [0.651, 7.109, 18.104], [4.365, 10.369, 13.42], [3.608, 5.677, 15.216], [0.428, 2.038, 13.042], [4.995, 6.943, 20.022], [9.528, 0.218, 17.094], [5.077, 10.358, 16.224], [3.55, 5.188, 20.074], [9.663, 3.536, 20.238], [5.231, 1.684, 18.73], [3.752, 3.422, 14.652], [8.032, 3.719, 16.666], [7.647, 5.494, 14.631], [2.754, 9.888, 16.902], [3.526, 1.667, 20.121]]}, "structure_after_r2SCAN": {"cell_angstrom": [10.5, 10.5, 31.0], "elements": "O O Si Si Si O O O Si O O Si O O Si O Si O Si Si O O O O O Si O Si O O O O Si O Si Si O O Si O O O O Si O O O O O O Si O O Si O O O O O O Si O Si O Si Si O O O Si Si O O O O O O O Hf O O Hf O Hf O Hf Hf O Hf O Hf Hf O O Hf O O O Hf O O O O O O Hf O O Hf O O Hf O O Hf O Hf O Hf O Hf Hf Hf O Hf O Hf O O O Hf O O O O O O O O O Hf O O Hf O O Sm Sm O Sm O Sm Sm O O O O O Sm Sm O O O O Sm O Sm O O Sm O O Sm Sm", "tags": "111000111001100110111010000111100000001000100111101011110011111010111000221111211121221112211211222122211221112111112111122122111212121122111112111111111111111111111111111111", "positions_angstrom": [[3.06, 7.973, 12.677], [9.578, 0.819, 10.583], [0.344, 5.839, 10.898], [5.177, 0.056, 6.922], [10.236, 8.836, 7.308], [8.065, 0.122, 8.621], [9.478, 3.779, 14.396], [9.867, 4.539, 10.778], [5.513, 0.382, 12.677], [1.141, 4.42, 7.701], [4.697, 5.555, 5.741], [-0.087, 2.441, 14.452], [5.51, 1.984, 12.525], [2.021, 5.082, 5.336], [1.091, 3.98, 6.135], [2.034, 9.307, 14.568], [2.756, 9.493, 13.106], [6.965, 6.523, 6.884], [9.106, 10.057, 9.753], [4.543, 4.155, 9.266], [1.049, 6.246, 9.501], [5.476, 10.496, 8.485], [7.991, 6.771, 9.266], [4.266, 1.364, 6.523], [8.49, 2.088, 6.892], [3.159, 6.142, 5.867], [2.283, 10.496, 5.551], [5.536, 0.674, 9.941], [1.041, 5.759, 12.346], [1.662, 2.031, 10.512], [5.345, 4.17, 10.651], [9.384, 10.019, 6.512], [2.674, 8.983, 6.065], [4.204, 9.258, 6.642], [2.622, 1.268, 6.535], [8.585, 3.684, 6.548], [8.774, 4.814, 7.729], [2.877, 6.382, 7.454], [2.824, 1.652, 9.452], [6.706, 0.15, 6.315], [2.934, 7.616, 5.183], [1.292, 8.655, 6.896], [8.233, 9.03, 10.642], [8.154, 0.487, 7.043], [1.854, 2.555, 5.956], [7.266, 6.81, 11.861], [3.246, 5.073, 9.539], [2.835, 2.345, 12.863], [6.488, 1.964, 9.93], [9.471, 7.399, 7.115], [3.544, 5.971, 16.652], [7.084, 4.106, 5.957], [5.098, 4.31, 13.213], [1.655, 1.589, 12.122], [5.949, 10.252, 11.255], [1.199, 2.718, 15.427], [10.009, 3.853, 5.702], [5.543, 4.683, 8.105], [1.796, 10.454, 12.19], [9.745, 7.058, 11.21], [8.226, 7.435, 10.727], [3.168, 4.602, 17.509], [6.041, 9.733, 15.206], [2.164, 1.002, 8.095], [5.824, 3.496, 12.03], [2.068, 5.464, 8.517], [3.923, 0.806, 10.274], [3.78, 2.812, 8.806], [5.064, 6.343, 17.134], [8.352, 6.4, 7.747], [6.032, 5.204, 6.631], [10.206, 9.215, 8.888], [8.911, 3.247, 24.066], [1.405, 10.108, 23.447], [6.906, 8.893, 18.809], [9.871, 6.336, 19.928], [9.559, 10.365, 19.79], [1.842, 5.018, 21.733], [2.848, 8.508, 23.896], [9.982, 1.92, 18.105], [7.305, 7.065, 20.468], [6.515, 6.858, 18.444], [9.49, 8.591, 25.711], [5.306, 3.511, 22.539], [1.436, 1.513, 25.372], [2.617, 1.471, 23.709], [5.776, -0.086, 17.964], [4.533, 5.656, 22.667], [0.997, 3.028, 17.662], [3.665, 3.29, 23.862], [8.222, 1.328, 23.861], [0.311, -0.063, 21.667], [2.424, 7.152, 16.768], [6.346, 4.664, 24.606], [5.487, -0.046, 22.762], [5.33, 2.721, 15.703], [9.302, 6.941, 23.825], [6.748, 7.654, 25.637], [5.473, 6.528, 24.686], [0.381, 9.157, 17.225], [9.416, 10.083, 23.571], [1.04, 3.463, 23.572], [1.517, 8.559, 25.526], [6.466, 1.934, 23.104], [2.269, 1.486, 17.66], [0.162, 6.834, 25.286], [1.259, 6.723, 23.587], [1.58, 1.71, 21.878], [5.615, 7.334, 21.755], [1.553, 3.354, 19.668], [1.428, 4.938, 25.595], [8.054, 9.104, 20.531], [9.539, 1.603, 21.884], [4.787, 9.251, 21.158], [8.579, 1.599, 19.787], [7.2, 0.447, 20.75], [8.256, 5.151, 23.827], [1.817, 7.068, 19.724], [0.419, 3.412, 21.531], [7.403, 1.305, 18.154], [0.604, 6.818, 21.529], [2.559, 5.084, 23.887], [0.048, 3.296, 25.266], [4.58, 3.566, 20.645], [7.918, 8.451, 24.232], [9.432, 1.331, 25.554], [3.185, 8.595, 20.111], [9.733, 5.108, 22.149], [9.356, 1.346, 15.038], [6.915, 10.244, 24.23], [8.82, 5.291, 16.076], [9.452, 5.122, 25.607], [3.962, 9.452, 18.464], [4.932, 8.299, 23.449], [6.959, 6.744, 23.242], [2.464, 8.011, 21.984], [3.478, 6.674, 24.947], [3.844, -0.068, 24.134], [0.043, 4.847, 17.16], [7.094, 8.905, 22.226], [8.291, 5.164, 20.522], [9.992, 8.54, 21.482], [4.209, 1.423, 22.11], [0.224, 10.181, 25.16], [6.545, 0.22, 13.952], [7.134, 4.43, 21.996], [9.014, 5.492, 12.961], [5.617, 6.52, 13.486], [8.258, 6.72, 17.398], [8.593, 2.724, 10.334], [7.465, 3.574, 12.194], [1.668, 6.962, 14.232], [7.277, 2.727, 14.608], [7.191, 9.887, 16.331], [5.773, 8.271, 14.695], [6.875, 4.966, 19.045], [1.874, 10.117, 20.346], [10.016, 6.47, 14.816], [5.913, 3.303, 17.777], [0.305, 7.027, 17.947], [4.153, 10.316, 13.273], [3.509, 5.639, 15.026], [0.276, 2.068, 12.891], [4.682, 6.928, 19.918], [9.245, 0.125, 16.929], [4.797, 10.319, 16.106], [3.229, 5.123, 19.928], [9.289, 3.47, 20.139], [4.926, 1.522, 18.667], [3.49, 3.303, 14.675], [7.78, 3.662, 16.565], [7.362, 5.457, 14.521], [2.481, 9.911, 16.746], [3.158, 1.572, 20.006]]}, "notes_on_the_results": {"known_limit": "Where our DFT code holds a lanthanide's 4f shell in the core, it uses pslibrary's PAW files with an added f projector. That projector was set by agreement with VASP, so a repeat in VASP isn't wholly independent. "}, "run_times": ["melt and quench of 2 cells with the learned potential PET-MAD, 64 runs (174 atoms): 2,109 to 6,602 s each on 4 vCPUs (AMD EPYC, Intel Xeon).", "r²SCAN relaxation in our DFT code, 126 runs (174 atoms): 210 to 1,578 s each on 16 vCPUs (AMD EPYC, Intel Xeon).", "HSE06 single point in our DFT code, 4 runs (174 atoms): 785 to 1,140 s each on 16 vCPUs (AMD EPYC, Intel Xeon)."]}